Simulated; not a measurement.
{"material": "C2/m CuAl(001) on I4/mmm NbGa₃(001)", "family": "joints between two conductors", "design": {"substrate": "NbGa3", "film": "CuAl", "fit": 1}, "method": "One abrupt interface between two stoichiometric slabs in vacuum, at 0 K, with the film strained to the substrate. Indices are on the axes of each space group's standard setting. Each crystal was relaxed beforehand in r²SCAN+rVV10 in VASP. The learned potential PET-MAD ranked its faces and endings, and with D3 chose the arrangement, and but for magnetic metals and some other magnets set the film's thinning and inner displacements and each slab's far face, which DFT holds as they are. r²SCAN+rVV10 in our DFT code (PAW, 480 eV, dipole correction) relaxed up to 6 Å on each side of the interface, and the same atoms of each slab alone, for up to three pairs of endings. The values are those of the pair with the highest work of separation less the cost of its two cuts, which is the potential's less what the bare slabs gain in DFT.", "check_against_measurements": {"summary": "The works were compared with published values for 30 pairs. The 6 pairs of solid elements, whose values rest on estimated surface energies, were 0.27 J/m² off (root mean square), but the 24 of a metal on a carbide, nitride or boride, mostly measured as liquid drops and then raised by 28% (the median by which the solid metals' calculated surface energies exceed their liquids' measured surface tensions), were 1.3 J/m² too high on average, and their differences hardly beat predicting none (1.15 against 1.26 J/m²). The work functions of 41 faces, nearly all of elements, were 0.31 eV off, and 0.11 eV too low on average. Works between other compounds, and the distance, are unchecked. About a fifth of the library was added after this comparison: most of its magnets, ordered alloys and semimetals, every crystal of over 24 atoms, and those with Pr, Nd or a noble gas.", "properties": {"work of separation": {"bar": "missed, with an error in a change of 1.18 J/m², against a bar of 0.45 and 1.44 for predicting no change", "least_change_taken_as_resolved": "1.45 J/m²"}, "contact potential": {"bar": "missed, with an error in a change of 0.41 eV, against a bar of 0.30 and 0.82 for predicting no change", "least_change_taken_as_resolved": "0.45 eV"}}}, "warnings": ["Nothing tests how far the two crystals would react in time, or whether this interface could be grown. Other faces, endings or oxygen contents can give very different values."], "substrate": {"formula": "NbGa3", "space_group": "I4/mmm", "lattice_lengths_A": [3.779, 3.779, 8.69], "face": "(001)", "cells_in_the_ending": 1, "outer_planes_before_relaxing": "NbGa, Ga₂ at 2.2 Å", "on_the_relaxed_bare_face": "each element's outermost atom lies at a depth of 0.0 Å for Ga and 0.5 Å for Nb", "bare_work_function_eV": 4.38}, "film": {"formula": "CuAl", "space_group": "C2/m", "lattice_lengths_A": [11.932, 4.062, 6.834], "face": "(001)", "cells_in_the_ending": 1, "outer_planes_before_relaxing": "Cu₂, Al₂ at 1.4 Å, Al at 1.7 Å, Cu₂ at 3.0 Å", "on_the_relaxed_bare_face": "each element's outermost atom lies at a depth of 0.0 Å for Cu and 1.2 Å for Al", "note": "The lattice lengths are the unstrained crystal's, and the bare levels the strained film's.", "bare_work_function_eV": 4.43}, "fit": "3 cells of CuAl(001) on 5 of NbGa₃(001), with [130] along [120], in 71.4 Å² and 150 atoms; the film is strained by +0.1% and −1.9% in the plane and +0.7% along its normal", "values": {"work_of_separation_J_per_m2": 2.48, "shortest_distance_across_A": 2.32, "contact_potential_eV": 0.05}, "standard_errors": {"work_of_separation_J_per_m2": 0.05, "contact_potential_eV": 0.25, "shortest_distance_across_A": 0.03}, "definitions": {"work_of_separation_J_per_m2": "The energy to part the interface into two relaxed slabs, with the film still strained.", "shortest_distance_across_A": "The shortest distance between an atom of the substrate and one of the film.", "contact_potential_eV": "The film's work function less the substrate's, on the bare faces that join.", "standard_errors": "Rough allowances for tied endings, a field in a slab, charge in r²SCAN's bands or a semimetal's gap on the k-mesh. They aren't statistical, and leave out the method's own error."}, "search": ["the learned potential PET-MAD, with D3's dispersion, relaxed 80 placings of 6 pairs of endings, and has a work of separation of 3.08 J/m² for this one", "NbGa₃ ends, before relaxing and in one cell of its face, in NbGa, Ga₂ at 2.2 Å", "CuAl ends, before relaxing and in one cell of its face, in Cu₂, Al₂ at 1.4 Å, Al at 1.7 Å, Cu₂ at 3.0 Å"], "other_endings": ["in the same DFT with CuAl ending in Cu₂, CuAl₂ at 1.3 Å, Cu₂ at 2.7 Å, which ranks 0.06 J/m² behind: contact potential +0.43 eV and work of separation 2.53 J/m², with a bare work function of 4.81 eV for CuAl and Cu–Ga nearest across (its joined cell's furthest atom, of Al, moved 0.93 Å)", "in the same DFT with CuAl ending in CuAl₂, Cu₂ at 1.3 Å, Al₂ at 2.7 Å, which ranks 0.09 J/m² behind: contact potential −0.45 eV and work of separation 2.38 J/m², with a bare work function of 3.92 eV for CuAl and Cu–Ga nearest across (its joined cell's furthest atom, of Ga, moved 0.45 Å)", "another pair of endings ties with the first, in this ranking or in the potential's alone, so its values could have come first"], "bonding": "shortest distance across 2.32 Å (Cu–Ga, the film's atom first); contacts within 1.17 times their covalent radii and 0.7 Å of both atoms' shortest: Cu–Ga 12.6 per nm² at 2.32–2.61 Å, Cu–Nb 11.2 per nm² at 2.49–2.89 Å, Al–Nb 2.8 per nm² at 3.17–3.27 Å", "structure": {"cell_A": [[3.779, 7.558, 0.0], [-7.558, 3.779, 0.0], [0.0, 0.0, 43.2]], "symbols": "Ga Ga Nb Ga Ga Ga Nb Ga Ga Ga Nb Ga Ga Ga Nb Ga Ga Ga Nb Ga Ga Ga Nb Ga Ga Ga Nb Ga Ga Ga Nb Ga Ga Ga Nb Ga Ga Ga Nb Ga Ga Ga Nb Ga Ga Ga Nb Ga Ga Ga Nb Ga Ga Ga Nb Ga Ga Ga Nb Ga Al Cu Al Cu Cu Al Al Al Cu Cu Al Cu Al Cu Cu Al Al Al Cu Cu Al Cu Al Cu Cu Al Al Al Cu Cu Al Cu Al Cu Cu Al Al Al Cu Cu Al Cu Al Cu Cu Al Al Al Cu Cu Al Cu Al Cu Cu Al Al Al Cu Cu Al Cu Al Cu Cu Al Al Al Cu Cu Al Cu Al Cu Cu Al Al Al Cu Cu Al Cu Al Cu Cu Al Al Al Cu Cu", "substrate_atoms": 60, "positions_from_the_learned_potential_A": [[-1.89, 7.56, 7.43], [0.0, 5.68, 7.45], [0.0, 7.56, 9.77], [-1.88, 5.67, 9.61], [0.0, 5.67, 11.87], [-1.89, 7.56, 11.87], [-1.9, 5.67, 14.03], [-0.0, 7.56, 14.06], [-1.89, 7.55, 16.29], [-0.08, 5.67, 16.16], [-3.68, 3.8, 18.34], [-1.88, 5.75, 19.03], [-5.67, 3.78, 7.43], [-3.78, 1.9, 7.45], [-3.78, 3.78, 9.77], [-1.88, 9.45, 9.61], [-3.78, 1.89, 11.87], [-5.67, 3.78, 11.87], [-1.89, 9.45, 14.05], [-3.78, 3.77, 14.11], [-5.64, 3.79, 16.31], [-3.8, 1.91, 16.24], [-3.87, 7.57, 18.41], [-1.85, 9.33, 18.81], [1.89, 3.78, 7.43], [-3.78, 5.68, 7.45], [-3.78, 7.56, 9.77], [-5.66, 5.67, 9.61], [-3.78, 5.67, 11.87], [-5.67, 7.56, 11.87], [-5.66, 5.66, 14.06], [-3.77, 7.55, 14.09], [-5.67, 7.48, 16.2], [-3.75, 5.68, 16.29], [-3.79, 11.2, 18.45], [-5.76, 5.59, 18.6], [1.89, 7.56, 7.43], [-3.78, 9.45, 7.45], [-3.78, 11.33, 9.77], [1.9, 5.67, 9.61], [-3.78, 9.45, 11.87], [1.89, 7.56, 11.87], [1.9, 5.67, 14.04], [-7.55, 3.79, 14.08], [1.91, 7.62, 16.17], [-3.69, 9.45, 16.23], [-0.07, 3.84, 18.32], [1.86, 5.64, 17.98], [-1.89, 3.78, 7.43], [0.0, 1.9, 7.45], [0.0, 3.78, 9.77], [-1.88, 1.89, 9.61], [0.0, 1.89, 11.87], [-1.89, 3.78, 11.87], [-1.88, 1.89, 14.04], [0.0, 3.78, 14.06], [-1.89, 3.76, 16.24], [0.01, 1.88, 16.29], [0.08, 7.56, 18.23], [-1.77, 1.87, 18.67], [-1.22, 8.86, 35.77], [-1.93, 6.52, 35.74], [2.42, 7.97, 35.62], [0.17, 7.22, 34.59], [-2.77, 2.04, 34.52], [-2.02, 6.49, 33.24], [-0.75, 9.01, 33.0], [1.76, 7.75, 32.74], [-2.53, 8.42, 31.53], [-0.37, 7.04, 31.48], [-1.32, 2.53, 30.22], [1.72, 7.73, 30.2], [-0.29, 9.17, 30.18], [-2.49, 8.43, 28.92], [-0.32, 7.07, 28.84], [1.68, 7.71, 27.61], [-2.1, 6.47, 27.38], [-0.83, 9.0, 27.14], [-2.61, 2.08, 25.92], [-0.44, 0.72, 25.83], [1.13, 7.55, 24.53], [-0.87, 8.97, 24.62], [-1.59, 6.62, 24.57], [-2.58, 2.09, 23.15], [-0.48, 0.74, 23.2], [-1.02, 8.93, 22.16], [1.8, 7.85, 21.33], [-2.14, 6.41, 21.77], [-0.28, 6.99, 20.61], [-3.51, 1.9, 20.3], [0.04, 5.08, 35.77], [-0.67, 2.74, 35.74], [-3.88, 7.97, 35.62], [1.43, 3.44, 34.59], [2.27, 5.82, 34.52], [-0.76, 2.71, 33.24], [0.51, 5.23, 33.0], [-4.54, 7.75, 32.74], [-1.27, 4.64, 31.53], [0.89, 3.26, 31.48], [-3.84, 10.08, 30.22], [-4.58, 7.73, 30.2], [0.97, 5.39, 30.18], [-1.23, 4.65, 28.92], [0.94, 3.29, 28.84], [-4.62, 7.71, 27.61], [-0.84, 2.69, 27.38], [0.43, 5.22, 27.14], [2.42, 5.86, 25.92], [-2.96, 8.28, 25.83], [-5.19, 7.55, 24.56], [0.4, 5.19, 24.57], [-0.35, 2.84, 24.52], [2.47, 5.91, 23.21], [-2.97, 8.28, 23.34], [0.36, 5.1, 22.06], [-4.47, 7.78, 21.63], [-0.92, 2.76, 21.32], [1.23, 3.32, 20.45], [2.0, 5.72, 20.3], [-6.26, 5.08, 35.77], [-3.19, 10.3, 35.74], [-2.62, 4.19, 35.62], [-4.87, 3.44, 34.59], [-4.03, 5.82, 34.52], [-3.28, 10.27, 33.24], [-5.78, 5.23, 33.0], [-3.28, 3.97, 32.74], [-0.01, 0.86, 31.53], [-5.41, 3.26, 31.48], [-2.58, 6.3, 30.22], [-3.32, 3.96, 30.2], [-5.32, 5.39, 30.18], [0.03, 0.87, 28.92], [-5.36, 3.29, 28.84], [-3.36, 3.93, 27.61], [-3.36, 10.24, 27.38], [-5.87, 5.22, 27.14], [-3.87, 5.86, 25.92], [-1.7, 4.5, 25.83], [-3.92, 3.73, 24.57], [-5.92, 5.19, 24.6], [-2.88, 10.43, 24.51], [-3.84, 5.86, 23.33], [-1.69, 4.45, 23.26], [-5.98, 5.29, 22.11], [-3.42, 3.9, 21.67], [-3.45, 10.3, 21.45], [-5.39, 3.63, 20.36], [-4.09, 5.77, 20.4]], "relaxed_positions_A": [[-1.89, 7.56, 7.43], [0.0, 5.68, 7.45], [0.0, 7.56, 9.77], [-1.88, 5.67, 9.61], [0.0, 5.67, 11.87], [-1.89, 7.56, 11.87], [-1.89, 5.67, 14.07], [0.0, 7.57, 14.06], [-1.89, 7.56, 16.33], [-0.07, 5.7, 16.19], [-3.65, 3.8, 18.4], [-1.89, 5.77, 19.03], [-5.67, 3.78, 7.43], [-3.78, 1.9, 7.45], [-3.78, 3.78, 9.77], [-1.88, 9.45, 9.61], [-3.78, 1.89, 11.87], [-5.67, 3.78, 11.87], [-1.89, 9.45, 14.08], [-3.77, 3.78, 14.1], [-5.64, 3.8, 16.33], [-3.78, 1.91, 16.27], [-3.87, 7.58, 18.48], [-1.83, 9.34, 18.86], [1.89, 3.78, 7.43], [-3.78, 5.68, 7.45], [-3.78, 7.56, 9.77], [-5.66, 5.67, 9.61], [-3.78, 5.67, 11.87], [-5.67, 7.56, 11.87], [-5.66, 5.67, 14.09], [-3.77, 7.55, 14.08], [-5.67, 7.49, 16.24], [-3.74, 5.69, 16.34], [-3.77, 11.21, 18.46], [-5.75, 5.58, 18.68], [1.89, 7.56, 7.43], [-3.78, 9.45, 7.45], [-3.78, 11.33, 9.77], [1.9, 5.67, 9.61], [-3.78, 9.45, 11.87], [1.89, 7.56, 11.87], [1.9, 5.67, 14.05], [-7.54, 3.79, 14.06], [1.93, 7.63, 16.19], [-3.69, 9.45, 16.25], [-0.06, 3.87, 18.39], [1.88, 5.66, 17.97], [-1.89, 3.78, 7.43], [0.0, 1.9, 7.45], [0.0, 3.78, 9.77], [-1.88, 1.89, 9.61], [0.0, 1.89, 11.87], [-1.89, 3.78, 11.87], [-1.87, 1.9, 14.07], [0.01, 3.78, 14.06], [-1.87, 3.77, 16.28], [0.02, 1.89, 16.31], [0.12, 7.61, 18.27], [-1.74, 1.89, 18.75], [-1.29, 8.82, 35.89], [-2.0, 6.49, 35.86], [2.35, 7.93, 35.74], [0.1, 7.18, 34.71], [-2.84, 2.0, 34.64], [-2.09, 6.45, 33.37], [-0.81, 8.98, 33.12], [1.69, 7.71, 32.86], [-2.6, 8.39, 31.66], [-0.44, 7.0, 31.61], [-1.39, 2.49, 30.35], [1.65, 7.7, 30.33], [-0.35, 9.13, 30.3], [-2.56, 8.39, 29.04], [-0.39, 7.03, 28.96], [1.61, 7.67, 27.73], [-2.17, 6.43, 27.5], [-0.9, 8.97, 27.27], [-2.68, 2.05, 26.04], [-0.51, 0.69, 25.96], [1.12, 7.53, 24.61], [-0.92, 8.94, 24.72], [-1.67, 6.58, 24.69], [-2.62, 2.06, 23.24], [-0.49, 0.73, 23.27], [-1.04, 8.88, 22.21], [1.78, 7.82, 21.39], [-2.15, 6.36, 21.85], [-0.3, 6.96, 20.63], [-3.51, 1.89, 20.36], [-0.03, 5.04, 35.89], [-0.74, 2.71, 35.86], [-3.95, 7.93, 35.74], [1.36, 3.4, 34.71], [2.2, 5.78, 34.64], [-0.83, 2.67, 33.37], [0.45, 5.2, 33.12], [-4.61, 7.71, 32.86], [-1.34, 4.61, 31.66], [0.82, 3.22, 31.61], [-3.91, 10.05, 30.35], [-4.65, 7.7, 30.33], [0.9, 5.35, 30.3], [-1.3, 4.61, 29.04], [0.87, 3.25, 28.96], [-4.69, 7.67, 27.73], [-0.91, 2.65, 27.5], [0.36, 5.19, 27.27], [2.36, 5.83, 26.04], [-3.03, 8.25, 25.96], [-5.21, 7.53, 24.64], [0.35, 5.17, 24.66], [-0.42, 2.8, 24.66], [2.42, 5.89, 23.26], [-2.99, 8.28, 23.42], [0.33, 5.09, 22.08], [-4.47, 7.76, 21.69], [-0.94, 2.74, 21.36], [1.23, 3.32, 20.49], [2.01, 5.71, 20.28], [-6.33, 5.04, 35.89], [-3.26, 10.27, 35.86], [-2.69, 4.16, 35.74], [-4.94, 3.4, 34.71], [-4.1, 5.78, 34.64], [-3.35, 10.23, 33.37], [-5.85, 5.2, 33.12], [-3.35, 3.94, 32.86], [-0.08, 0.83, 31.66], [-5.48, 3.22, 31.61], [-2.65, 6.27, 30.35], [-3.39, 3.92, 30.33], [-5.39, 5.35, 30.3], [-0.04, 0.84, 29.04], [-5.42, 3.25, 28.96], [-3.43, 3.89, 27.73], [-3.43, 10.21, 27.5], [-5.94, 5.19, 27.27], [-3.94, 5.83, 26.04], [-1.77, 4.47, 25.96], [-3.94, 3.71, 24.67], [-5.97, 5.17, 24.69], [-2.95, 10.4, 24.63], [-3.87, 5.84, 23.44], [-1.69, 4.41, 23.35], [-6.0, 5.26, 22.15], [-3.47, 3.88, 21.78], [-3.45, 10.29, 21.47], [-5.4, 3.64, 20.39], [-4.06, 5.75, 20.44]], "largest_force_eV_per_A": 0.023}, "run_times": ["structure search with the learned potential PET-MAD and D3 (150 atoms): 402 s on 16 vCPUs (AMD EPYC).", "r²SCAN+rVV10 relaxation of a slab in our DFT code, 7 runs (60 to 150 atoms): 60 to 502 s each on 16 vCPUs (AMD EPYC, Intel Xeon).", "r²SCAN+rVV10 single point of a slab in our DFT code, 7 runs (60 to 150 atoms): 100 to 706 s each on 16 vCPUs (Intel Xeon)."]}